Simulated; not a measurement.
{"material": "amorphous Si₅₉Mg₄₁ oxide", "nominal_atomic_percent": {"Mg": 15.83, "O": 61.39, "Si": 22.78}, "how_its_cells_were_made": "The learned potential PET-MAD-S 1.6 cooled 6 melts of about 101 atoms (starting temperature 3700 to 4000 K) at 80 to 88 K/ps, with its pressure corrected to DFT's, to 45% of their starting temperature, and then to 300 K in a few ps. VASP, in r²SCAN+rVV10 without spin, then relaxed each glass's atoms and volume at 0 K. Springs kept the hot anions from pairing. So fast a quench leaves more disorder than a real glass has, and the composition may really crystallise or unmix.", "cell": "Number 5 of 6. One cell's values scatter about the glass's.", "atoms_in_the_cell": {"Mg": 16, "O": 62, "Si": 23}, "structure": {"method": "A learned potential's quench, last relaxed in r²SCAN+rVV10 by our DFT code.", "cubic_cell_side_angstrom": 10.79, "positions_angstrom": {"Mg": [[5.34, 9.85, 9.41], [10.71, 0.86, 3.05], [5.3, 4.86, 7.66], [9.56, 8.68, 3.91], [6.89, 4.47, 4.76], [0.18, 4.28, 2.01], [2.95, 5.03, 10.04], [9.1, 0.08, 6.61], [0.68, 6.56, 4.81], [10.21, 1.84, 10.27], [7.81, 3.81, 8.82], [1.88, 4.24, 6.9], [0.89, 9.35, 8.66], [7.26, 8.69, 0.63], [9.99, 3.13, 4.87], [4.45, 7.5, 0.22]], "O": [[6.01, 8.19, 4.09], [3.72, 3.81, 7.38], [0.51, 1.01, 8.89], [3.34, 1.82, 3.27], [4.52, 10.36, 3.72], [5.91, 7.98, 9.71], [1.17, 5.97, 2.92], [9.17, 1.4, 4.1], [8.78, 9.12, 5.71], [3.86, 1.66, 8.87], [4.58, 7.64, 6.98], [6.8, 5.51, 8.8], [9.43, 4.27, 3.26], [6.56, 0.62, 8.39], [3.73, 6.05, 3.55], [1.15, 10.4, 6.87], [10.61, 3.78, 0.01], [7.03, 10.73, 3.85], [4.04, 3.66, 10.63], [3.02, 6.29, 0.88], [9.48, 6.12, 1.53], [0.68, 8.5, 5.03], [9.63, 4.59, 8.37], [2.83, 3.95, 4.77], [3.13, 1.15, 0.38], [8.43, 4.51, 6.01], [9.64, 6.76, 4.15], [7.31, 5.93, 3.28], [5.73, 1.68, 10.66], [9.96, 8.65, 0.37], [4.02, 9.42, 0.06], [2.74, 6.05, 6.16], [7.49, 1.18, 6.08], [4.01, 9.98, 8.06], [2.09, 2.06, 6.89], [2.53, 4.06, 2.14], [2.54, 10.25, 2.15], [8.17, 7.16, 10.3], [7.6, 7.81, 7.73], [7.19, 10.37, 10.56], [6.79, 2.71, 4.06], [6.46, 3.13, 7.64], [0.8, 2.69, 3.44], [9.81, 6.82, 6.91], [10.32, 1.68, 6.49], [3.87, 6.07, 8.74], [5.86, 7.47, 1.53], [1.36, 9.78, 0.02], [10.7, 6.34, 10.08], [3.16, 9.19, 5.64], [5.7, 9.83, 6.01], [1.79, 0.12, 4.42], [1.42, 4.59, 8.82], [10.38, 0.66, 0.98], [5.24, 5.14, 5.58], [8.27, 2.11, 9.82], [10.7, 9.67, 2.64], [1.95, 7.83, 8.02], [0.2, 4.71, 5.97], [4.79, 1.53, 6.46], [9.77, 9.33, 8.03], [8.06, 8.32, 2.46]], "Si": [[3.2, 6.98, 7.59], [4.18, 2.13, 10.39], [2.38, 3.09, 3.44], [7.05, 1.05, 9.95], [8.97, 5.8, 3.09], [9.62, 7.08, 0.23], [3.11, 0.23, 3.44], [2.65, 5.73, 2.34], [5.85, 9.77, 4.41], [3.77, 5.33, 5.02], [4.37, 9.23, 6.73], [0.8, 1.17, 7.34], [6.29, 1.62, 7.11], [0.02, 4.79, 9.55], [1.64, 9.65, 5.49], [9.02, 8.26, 7.07], [2.84, 10.36, 0.57], [9.64, 5.21, 6.76], [0.0, 9.88, 1.05], [7.58, 1.39, 4.37], [7.06, 7.07, 9.06], [6.74, 7.46, 2.85], [3.66, 2.23, 7.4]]}}, "density": {"method": "The volume that VASP's r²SCAN+rVV10 gave after the learned potential's quench.", "known_error": "It was 4% from the measured density (root mean square) in 45 oxide glasses and dense films.", "g_per_cm3": 2.68}, "thermal_conductivity": {"method": "Calculated by the harmonic theory of Allen and Feldman, in r²SCAN+rVV10 without spin, by our plane-wave PAW DFT code. That relaxed the cell's atoms again at its volume, to 0.003 eV/Å, and found its force constants by perturbation theory, at 500 eV and Γ. They were interpolated to 4×4×4 wavevectors, with the long-ranged forces of the Born charges. A mode's diffusivity sums its couplings to the others by the heat flux, and we gave that sum's delta function a Gaussian's standard deviation of 1.4 meV, which is four spacings of the lower half of the modes. The modes have Bose–Einstein statistics, and the structure is frozen at every temperature. Anharmonicity, the long free paths of sound waves, any electrons' heat and a film's interfaces are left out.", "known_error": "It usually reads low, and it failed its check on films. For about 55 bulk oxide glasses at room temperature, it gave a median 0.8 of the measured value, and 0.65 to 1.1 for eight in ten. About a quarter of those were measured as diffusivities, which we multiplied by our own heat capacities. For 19 oxide and nitride films the median was 0.8 too, but that range was 0.5 to 1.6, and it predicted the changes between one laboratory's films no better than assuming none. In–Zn and In–Ga–Zn oxides read 0.45 to 0.75, and no oxide of Hf or Zr could be checked. Other temperatures are nearly unchecked, and the cold values can be much lower still, as Si₃N₄'s was at 100 K.", "at_300_k_w_per_m_k": 1.02, "along_x_y_and_z_at_300_k_w_per_m_k": [0.992, 1.08, 0.985], "by_temperature_w_per_m_k": {"100 K": 0.488, "150 K": 0.7, "200 K": 0.845, "250 K": 0.946, "300 K": 1.02, "400 K": 1.11, "500 K": 1.17, "600 K": 1.21}}, "dielectric_response": {"method": "Perturbation theory in r²SCAN+rVV10 by our DFT code, on a shifted 2×2×2 mesh, with the ions' part from the harmonic modes at Γ. One soft mode can dominate that part in a cell.", "known_error": "These weren't themselves checked against measurements. In 356 oxide cells both constants were a median 2% above those of a method in VASP, whose static constant erred by about 25% against measured oxides. That one was 1.6 to 1.8 times too high for five of nine films with much La or Zr, and only 0.4 to 0.6 of the four highest measured constants, those of Nb₂O₅, SrTa₂O₆, LaLuO₃ and a bismuth borate.", "electronic_dielectric_constant": 2.48, "static_dielectric_constant": 6.99, "mean_born_charges_e": {"Mg": 2.04, "O": -1.67, "Si": 3.09}}, "run_times": ["r²SCAN+rVV10 relaxation, perturbation theory with a field and Allen–Feldman sums in our DFT code (101 atoms): 475 s on 16 vCPUs (AMD EPYC)."]}